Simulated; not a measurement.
{"formula": "Hf2TiO6", "space_group": "P4_2/mnm", "property": "Seebeck coefficient against doping and temperature", "of": {"carriers": "electrons"}, "method": {"name": "Boltzmann equation at a constant relaxation time, on r²SCAN's bands with spin–orbit coupling", "program": "The DFT code and BoltzTraP2 26.3.1", "known_error": "In our only tests with gaps over 1 eV in r²SCAN, on three oxides and TiCoSb, whose gaps reach 2.2 eV, it fell short of all 14 measured coefficients, typically by a third. Our checks add no k-points between the lines that a note describes, so a value can occasionally be off by several times what they show, above all where many bands cross near an edge, as in a supercell."}, "notes": ["Each mass is that of one parabolic band with as many electrons and the same conductivity or Seebeck coefficient.", "The values without an axis are for grains of all orientations side by side.", "While one sign of carrier conducts, the coefficient depends on how the relaxation time changes with energy, and not on its length. The second set of values has scattering in proportion to the density of states, which in doped crystals missed measurements by more, nearly always falling short, and sometimes had the wrong sign.", "Doping only moves the Fermi level in the static crystal's bands, which is crude at 10²¹ per cm³. Phonon drag and polarons are left out, and whether the crystal can be so doped or so heated isn't calculated.", "The remaining notes are on the crystal's structure and ground state.", "In a wide-gap oxide of Ti, V, Nb, Ta, Mo or W, the gap in r²SCAN is typically 0 to 15% below the measured edge of absorption, by our tests."], "caution": "Some of these results are doubtful; see the notes after them.", "structure": {"cell": {"a": 4.756, "c": 9.4}, "sites": [["Hf", "4e", 0, 0, 0.3329], ["Ti", "2a", 0, 0, 0], ["O", "4f", 0.2956, 0.2956, 0], ["O", "8j", 0.3089, 0.3089, 0.3411]], "relaxed_in": "r²SCAN", "starting_structure": "a calculated one from the Alexandria database"}, "values": {"net_doping_per_cm3": [1e+18, 1e+19, 1e+20, 1e+21], "seebeck_coefficient_microvolt_per_K": {"300 K": [-806, -607, -409, -216], "600 K": [-856, -657, -459, -260], "900 K": [-881, -682, -484, -284]}, "seebeck_coefficient_with_scattering_by_density_of_states_microvolt_per_K": {"300 K": [-754, -556, -358, -170], "600 K": [-828, -630, -432, -235], "900 K": [-864, -666, -468, -270]}, "seebeck_coefficient_by_axis_microvolt_per_K": {"a": {"300 K": [-831, -633, -435, -240], "600 K": [-872, -673, -475, -275], "900 K": [-892, -693, -495, -295]}, "c": {"300 K": [-780, -581, -383, -189], "600 K": [-832, -634, -436, -236], "900 K": [-862, -663, -465, -265]}}, "conductivity_over_relaxation_time_1e18_per_ohm_m_s": {"300 K": [0.0078, 0.078, 0.77, 7.5], "600 K": [0.0055, 0.055, 0.55, 5.3], "900 K": [0.004, 0.04, 0.4, 3.9]}, "conductivity_over_relaxation_time_by_axis_1e18_per_ohm_m_s": {"a": {"300 K": [0.0059, 0.059, 0.59, 6.0], "600 K": [0.005, 0.05, 0.5, 4.9], "900 K": [0.0038, 0.038, 0.38, 3.7]}, "c": {"300 K": [0.012, 0.12, 1.1, 10], "600 K": [0.0067, 0.067, 0.67, 6.2], "900 K": [0.0044, 0.044, 0.44, 4.2]}}, "fermi_level_above_the_conduction_band_bottom_eV": {"300 K": [-0.18, -0.12, -0.06, 0.0], "600 K": [-0.42, -0.3, -0.18, -0.06], "900 K": [-0.68, -0.5, -0.32, -0.14]}, "conductivity_mass_in_electron_masses": {"300 K": [3.6, 3.6, 3.6, 3.8], "600 K": [5.1, 5.1, 5.1, 5.3], "900 K": [7.0, 7.0, 7.0, 7.3]}, "seebeck_mass_in_electron_masses": {"300 K": [11, 11, 11, 11], "600 K": [8.3, 8.3, 8.2, 7.9], "900 K": [6.7, 6.7, 6.7, 6.5]}, "highest_power_factor_over_relaxation_time_1e10_W_per_m_K2_s": {"300 K": 35, "600 K": 36, "900 K": 31}, "doping_at_that_power_factor_per_cm3": {"300 K": 1e+21, "600 K": 1e+21, "900 K": 1e+21}, "seebeck_coefficient_at_that_power_factor_microvolt_per_K": {"300 K": -216, "600 K": -260, "900 K": -284}, "gap_of_these_bands_eV": 3.07}, "ground_state": {"method": "r²SCAN", "program": "dft", "energy_above_hull_meV_per_atom": 50, "magnetic_order": "none"}, "notes_on_the_results": {"notes": ["The bands have a gap of 3.07 eV, against a gap of 3.07 eV without spin–orbit coupling.", "Within 0.3 eV of their bottom, the conduction bands have minima at a point near k = (0.24, 0.05, 0) (one valley), at Γ (one valley), at R (2 valleys, 0.02 eV higher), at M (one valley, 0.03 eV higher) and further off at other points. Here k is in the reciprocal axes of the conventional cell. Valleys with a barrier of under 15 meV between them count as one. Where two bands cross, the interpolation can make the crossing look like a valley.", "The sums count the calculated bands' states within 1.2 eV of the band edges, with BoltzTraP2's limit on the Fermi function's argument (fd._FD_XMAX) set to 60. For the second set, our script finds the mean squared velocity at each energy in bins of 0.005 meV, on up to eight randomly shifted k-meshes.", "BoltzTraP2 interpolated the bands from 347 k-points that symmetry leaves distinct, and misses further points near the edges by about 1 meV. The crystal's lattice planes lie up to 9.4 Å apart, so each k-point near a band edge was put on a line of 12 across the zone, at right angles to those planes. As a check, the sums were repeated with lines of half as many, and with a Fourier series that is smoother from one line to the next, each time with other random shifts. That changes the given tables of Seebeck coefficients and conductivities by 1% or less, with a coefficient's size taken as at least 86 μV/K and at most 500.", "The highest power factor is sought among the dopings of 10¹⁷ to 10²¹ per cm³ that give the coefficient the carriers' own sign, and leave the Fermi level within 0.5 eV of the gap. At 300, 600 and 900 K it is still rising at one of those limits."]}, "run_times": {"this_property": ["r²SCAN+SOC single point with band energies, 3 runs (18 atoms, 75 k-points): from 6 s (bands at 8 k-points) to 50 s (bands at 122 k-points) on 16 vCPUs (AMD EPYC), summing to 74 s.", "r²SCAN+SOC single point with band energies, 2 runs (18 atoms, 75 k-points): 53 s (bands at 113 k-points) and 65 s (bands at 112 k-points) on 16 vCPUs (Intel Xeon).", "BoltzTraP2, band interpolation and Boltzmann transport, 3 runs (18 atoms, 15 bands): from 16 s (193 irreducible k-points) to 20 s (347 irreducible k-points) on 4 vCPUs (AMD EPYC), summing to 52 s.", "BoltzTraP2, band interpolation and search for valleys (18 atoms, 15 bands, 128 irreducible k-points): 2 s on 4 vCPUs (AMD EPYC).", "Together these used 55 vCPU-minutes."]}}